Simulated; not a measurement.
{"formula": "Li2ZnCl4", "space_group": "Fd-3m", "property": "Seebeck coefficient against doping and temperature", "of": {"carriers": "holes"}, "method": {"name": "Boltzmann equation at a constant relaxation time, on HSE06's bands with spin–orbit coupling, as our own script fitted them to its levels and r²SCAN's", "program": "The DFT code and BoltzTraP2 26.3.1", "known_error": "In our only tests with gaps over 1 eV in r²SCAN, on three oxides and TiCoSb, whose gaps reach 2.2 eV, it fell short of all 14 measured coefficients, typically by a third."}, "notes": ["BoltzTraP2 interpolated the bands from 36 k-points that symmetry leaves distinct, and misses further points near the edges by about 4 meV.", "Each mass is that of one parabolic band with as many holes and the same conductivity or Seebeck coefficient.", "While one sign of carrier conducts, the coefficient depends on how the relaxation time changes with energy, and not on its length. The second set of values has scattering in proportion to the density of states, which in doped crystals missed measurements by more, nearly always falling short, and sometimes had the wrong sign.", "Doping only moves the Fermi level in the static crystal's bands, which is crude at 10²¹ per cm³. Phonon drag and polarons are left out, and whether the crystal can be so doped or so heated isn't calculated.", "The remaining notes are on the crystal's structure and ground state.", "The gap of a halide in r²SCAN is typically 25 to 35% too narrow, by our tests."], "caution": "Some of these results are doubtful; see the notes after them.", "structure": {"origin_choice": 2, "cell": {"a": 10.318}, "sites": [["Li", "16c", 0, 0, 0], ["Zn", "8b", 0.375, 0.375, 0.375], ["Cl", "32e", 0.247, 0.247, 0.247]], "relaxed_in": "r²SCAN", "starting_structure": "a measured one from the Crystallography Open Database"}, "values": {"net_doping_per_cm3": [1e+18, 1e+19, 1e+20, 1e+21], "seebeck_coefficient_microvolt_per_K": {"300 K": [714, 516, 320, 139], "600 K": [791, 593, 395, 200], "900 K": [836, 638, 440, 244]}, "seebeck_coefficient_with_scattering_by_density_of_states_microvolt_per_K": {"300 K": [640, 443, 252, 97], "600 K": [739, 541, 344, 157], "900 K": [790, 592, 394, 201]}, "conductivity_over_relaxation_time_1e18_per_ohm_m_s": {"300 K": [0.012, 0.12, 1.2, 12], "600 K": [0.01, 0.1, 1.0, 9.7], "900 K": [0.0084, 0.084, 0.84, 8.0]}, "fermi_level_below_the_valence_band_top_eV": {"300 K": [-0.14, -0.08, -0.02, 0.06], "600 K": [-0.35, -0.23, -0.11, 0.02], "900 K": [-0.58, -0.41, -0.23, -0.04]}, "conductivity_mass_in_electron_masses": {"300 K": [2.3, 2.3, 2.3, 2.4], "600 K": [2.7, 2.7, 2.8, 2.9], "900 K": [3.3, 3.3, 3.4, 3.5]}, "seebeck_mass_in_electron_masses": {"300 K": [5.5, 5.5, 5.5, 5.5], "600 K": [5.0, 5.0, 5.0, 4.8], "900 K": [4.7, 4.7, 4.7, 4.6]}, "highest_power_factor_over_relaxation_time_1e10_W_per_m_K2_s": {"300 K": 23, "600 K": 39, "900 K": 47}, "doping_at_that_power_factor_per_cm3": {"300 K": 8e+20, "600 K": 1e+21, "900 K": 1e+21}, "seebeck_coefficient_at_that_power_factor_microvolt_per_K": {"300 K": 154, "600 K": 200, "900 K": 244}, "gap_of_these_bands_eV": 5.77}, "ground_state": {"method": "r²SCAN", "program": "dft", "energy_above_hull_meV_per_atom": 0, "magnetic_order": "none"}, "notes_on_the_results": {"notes": ["The bands are r²SCAN's, corrected by a fit to HSE06's own levels at 38 k-points. Near the edges the fit misses a point that is left out of it by about 2 meV, on average.", "The bands have a gap of 5.77 eV, against a gap of 4.92 eV in r²SCAN with spin–orbit coupling.", "Within 0.3 eV of their top, the valence bands have maxima at Γ (one valley, shared by 2 bands), at Γ (one valley, 0.13 eV lower), at Γ (one valley, shared by 2 bands, 0.25 eV lower) and at L (4 valleys, 0.25 eV lower). Valleys with a barrier of under 15 meV between them count as one.", "The highest power factor is sought among the dopings of 10¹⁷ to 10²¹ per cm³ that give the coefficient the carriers' own sign, and leave the Fermi level within 0.5 eV of the gap. At 600 and 900 K it is still rising at one of those limits."]}, "run_times": {"this_property": ["r²SCAN+SOC single point with band energies, 4 runs (14 atoms, 4×4×4 k-mesh): from 4 s (bands at 3 k-points) to 12 s (bands at 40 k-points) on 16 vCPUs (AMD EPYC), summing to 28 s.", "Gaussian-process model of a hybrid's correction to the bands, 3 runs: 1 to 2 s each on 4 vCPUs (AMD EPYC), summing to 5 s.", "HSE06+SOC single point with band energies, 2 runs (14 atoms, 16 k-points, light settings): 61 s (bands at 14 k-points) and 72 s (bands at 21 k-points) on 16 vCPUs (AMD EPYC).", "BoltzTraP2, band interpolation and Boltzmann transport (14 atoms, 16 bands, 36 irreducible k-points): 5 s on 4 vCPUs (AMD EPYC).", "BoltzTraP2, band interpolation and search for valleys (14 atoms, 16 bands, 36 irreducible k-points): 3 s on 4 vCPUs (AMD EPYC).", "Together these used 44 vCPU-minutes."]}}